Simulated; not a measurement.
{"title": "First ligand exchange, on amorphous SiO₂ with 4.1 OH per nm²: Si₃H₈ binds at O–H and loses SiH₃ as SiH₄", "sort": "first ligand exchange", "process": "Steps of this sort occur in a precursor's half-cycle of atomic layer deposition. These molecules and this surface are one of many combinations that were calculated for comparison, and need not be a working process.", "equation": "O–H* + Si₃H₈ → O–SiH₂(SiH₃)* + SiH₄", "notation": "A star marks what is bound to the surface. SiH₃ is silyl.", "surface": "amorphous SiO₂ with 4.1 OH per nm²", "molecules": ["Si₃H₈, trisilane", "SiH₄, silane"], "series": [{"series": "on several surfaces: Si₃H₈ binds at X–H and loses SiH₃ as SiH₄", "what_changes": "the surface", "here": "amorphous SiO₂ with 4.1 OH per nm²"}, {"series": "on amorphous SiO₂ with 4.1 OH per nm²: SiH₂L₂ binds at O–H and loses L as HL", "what_changes": "the ligand L", "here": "SiH₃"}, {"series": "on amorphous SiO₂ with 4.1 OH per nm²: a precursor of Si binds at O–H and loses SiH₃ as SiH₄", "what_changes": "the rest of the precursor", "here": "Si₃H₈"}, {"series": "on amorphous SiO₂ with 4.1 OH per nm²: Si₃H₈ binds at O–H and loses L as HL", "what_changes": "which ligand L reacts", "here": "SiH₃"}, {"series": "on amorphous SiO₂ with 4.1 OH per nm²: Si₃H₈ loses one SiH₃ after another, the first as it arrives from the gas", "what_changes": "the number of ligands already lost", "here": 0}], "method": {"slab": "The slab was cut from a glass that the learned potential PET-MAD-S 1.6 quenched from the melt, and that r²SCAN+rVV10 relaxed to zero stress. Its lower part is held, and the cut bonds there are capped with H or OH. That potential chose which silanols to condense, and annealed the top, and r²SCAN+rVV10 then chose among several forms. This is one patch of 1.5 nm² of one glass, whose sites differ from each other and from other patches'. It has strained small rings, and hollows about 5 Å deep. For this record DFT relaxed all but the 34 held atoms of the slab's 101 (Si₂₉H₁₂O₆₀), in a periodic cell of 12.05 by 12.04 Å at 91° (1.45 nm²) that is 27.5 Å high. Any DFT that went into making the slab beforehand, as for its lattice constants, was done in our DFT code, another plane-wave PAW code.", "dft": "Plane-wave PAW DFT in VASP 6.6.1, with a cutoff of 500 eV, the Γ point alone, Gaussian smearing of 0.01 eV and a dipole correction. Each gas is one molecule in a box, at the same cutoff. The PAW datasets are VASP's H_GW, O_GW_new and Si, whose projectors are applied in real space on slabs. Structures were converged on r²SCAN+rVV10's own forces, to 0.03 eV/Å unless a doubt says otherwise, by our optimiser, in which a learned potential only chooses the next point. Each energy is then a single point from a fresh start, with its total moment held at a whole number. Where a closed shell on a slab had orbitals that polarise easily, or a narrow gap, a start with opposed moments was tried too, and a triplet if that won, if the gap was narrow or, in r²SCAN+rVV10, if one atom had filled and empty levels close together. A molecule with a small gap was tried at other total moments. Other methods began from r²SCAN+rVV10's moments, and on a slab kept an open shell's total. The lowest state is given, and that search can miss a lower one. The values in HSE06-D3(BJ), rev-vdW-DF2 and RPBE are such single points on r²SCAN+rVV10's structures, and not those methods' own minima or saddles. RPBE has no dispersion term, so can put a state that dispersion binds, as it does a large adsorbed molecule, far too high. Short launches in RPBE start each run, seed its spins, and print the charges of r²SCAN+rVV10's orbitals, which they then hold still. Their energies and forces, of which VASP can warn, aren't used.", "search": "Paths were searched with the potential PET-MAD (PET-MAD-S 1.6, learned from r²SCAN without spin), with D3(BJ) added. From 14 choices of reacting atoms it relaxed 212 poses with the bonds half made, tried to climb from 36 of them to saddles, and drove the bonds from 20 other starts, and found 28 paths, repeats included. The choices were of these sorts: at an OH bonded to one Si, with that group's own hydrogen; at an OH bonded to one Si, whose proton is passed on by an OH bonded to one Si. A second learned potential made 181 further searches for saddles and relaxed 200 poses of the adsorbed gas. The path that is given began as the second potential's proposal. 8 of the lowest paths were then tried in DFT. The record gives one that runs downhill from the gas if there is one, and otherwise the lowest, preferring those without side reactions. Each saddle has a negative curvature in DFT, and was followed down on both sides. A lower path, or another reaction altogether, may exist. Any barrier between the gas and the path's start wasn't searched for in DFT.", "clusters": "A value “on a cluster” is the slab's in HSE06-D3(BJ), plus the named method's less HSE06-D3(BJ)'s on H12OSi4, which is cut from each structure around the reacting atoms, with H on its 3 cut bonds. A gas is its own cluster. Those runs are PySCF's, all-electron and scalar-relativistic (X2C), with density fitting and no counterpoise correction. The functionals are in x2c-TZVPPall with added diffuse functions, and the VV10 and rVV10 terms are evaluated on densities that were converged without them. CCSD(T) is on restricted Hartree–Fock orbitals in x2c-TZVPPall, with a frozen core, and without the empty natural orbitals that MP2 and HSE06 hardly fill. MP2 adds those orbitals and the step to x2c-QZVPPall with diffuse functions, without extrapolating. Whatever the cluster leaves out, such as most of a molecule's binding by dispersion, stays the hybrid's. As a test of the cut, the change from r²SCAN+rVV10 to HSE06-D3(BJ) in the barrier differs by 0.02 eV between cluster and slab, or 1% of that value. In six other cases, ωB97M-V's values on a cluster lay a mean 0.07 eV (6%) from its values on the whole slab in our DFT code, mostly binding more, and 0.19 eV (25%) for one adsorption.", "zero_point_terms": "They are harmonic, from the vibrations of 14 atoms at and around the reacting bonds, with all the others held. Each is for r²SCAN+rVV10's own states, and needn't suit a method whose value is between others. DFT's are from central differences of 0.03 Å, which soften the turning of an X–H, so that a free H₂'s or HF's reads up to about 200i cm⁻¹. "}, "known_errors": ["This sort of step missed our check against measurements. Against 4 measured apparent activation energies, of silanes with silica's OH and of water with Al–CH₃, with zero-point terms added, r²SCAN+rVV10 was off by 0.27 eV on average (31% of their mean size), and too low in 2. On the same structures the error was 0.26 eV (30%) in HSE06-D3(BJ), 0.28 eV (33%) in rev-vdW-DF2, 0.48 eV (56%) in RPBE. Of 5 differences over 0.3 eV between those cases, r²SCAN+rVV10 had the right sign in 3, and was off by 0.45 eV (55%) on average. One reference was measured in supercritical CO₂, and one is our slope through two measured rates. No barrier of a metal precursor, or on a nitride, was checked. As a rough test of energies, one molecule's ligand exchanges in r²SCAN+rVV10 released this share of a whole cycle's measured heat, which includes the film's condensation: 72% for Al₂O₃. These checks, and any counts of repeated searches, are from calculations in our DFT code, another code. On our DFT code's structures for 81 cases, VASP's barriers and energies differed from that code's by a mean 0.016 eV in r²SCAN+rVV10 (1.4% of their mean size), by 0.009 eV or less in HSE06-D3(BJ) and RPBE (under 1%), and by 0.031 eV in rev-vdW-DF2 (3%). In the 38 quickest of 64 cases that were repeated whole, r²SCAN+rVV10's values differed by a median 0.013 eV (1%). But three of those searches ended with another path or site, and had values up to fourfold, or 1.5 eV, apart.", "In 97 random steps of this kind, searched with one potential, a second search with twice the tries found a path more than 0.1 eV lower, or one with no barrier, in 16, where barriers averaged 0.9 eV. Three slower ones hadn't ended, and neither search can find a mechanism that wasn't among its routes.", "In our DFT code, a finer k-mesh moved barriers and reaction energies by under 0.01 eV on average (under 1%), and by 0.17 eV at most.", "Energies are electronic ones, extrapolated to no smearing, with no zero-point, thermal or entropy terms and no spin–orbit coupling. They hold for this slab and coverage, and the slab's size wasn't varied for this case."], "reacting_bonds": {"site_and_mechanism": "at an OH bonded to one Si, with that group's own hydrogen", "bonds_to_form": ["H93–Si109", "Si102–O92"], "bonds_to_break": ["O92–H93", "Si102–Si109"]}, "outcome": "One saddle was found on the path.", "values": [{"quantity": "barrier", "definition": "The energy of the saddle less that of the adsorbed complex. The path itself starts 0.12 eV above the latter, and no barrier between those two was calculated.", "eV": {"r²SCAN+rVV10": 1.86, "CCSD(T) on a cluster": 2.1, "HSE06-D3(BJ)": 1.94, "rev-vdW-DF2": 1.81, "RPBE": 1.7, "ωB97M-V on a cluster": 2.0}, "agreement": "The slab's 3 methods with dispersion span 0.13 eV, or 7% of r²SCAN+rVV10's value.", "zero_point_term_to_add_eV": {"r²SCAN+rVV10": -0.08}}, {"quantity": "saddle's energy from the gas", "definition": "The energy of the saddle less that of the reactants apart. It's negative where the saddle lies below the gas's level.", "eV": {"r²SCAN+rVV10": 1.19, "CCSD(T) on a cluster": 1.27, "HSE06-D3(BJ)": 1.09, "rev-vdW-DF2": 1.12, "RPBE": 2.14, "ωB97M-V on a cluster": 1.17}, "agreement": "The slab's 3 methods with dispersion agree on the sign, and span 0.10 eV, or 8% of r²SCAN+rVV10's value. RPBE, without dispersion, has the same sign as r²SCAN+rVV10.", "zero_point_term_to_add_eV": {"r²SCAN+rVV10": -0.03}}, {"quantity": "reverse barrier", "definition": "The energy of the saddle less that of the path's end.", "eV": {"r²SCAN+rVV10": 2.45, "CCSD(T) on a cluster": 2.78, "HSE06-D3(BJ)": 2.4, "rev-vdW-DF2": 2.33, "RPBE": 2.49, "ωB97M-V on a cluster": 2.68}, "agreement": "The slab's 3 methods with dispersion span 0.12 eV, or 5% of r²SCAN+rVV10's value.", "zero_point_term_to_add_eV": {"r²SCAN+rVV10": -0.02}}, {"quantity": "largest rise", "definition": "Each method's own largest rise from one state to a later one, between the reactants and the products, among the states that it calculated. In r²SCAN+rVV10 it's from the adsorbed complex to the saddle.", "eV": {"r²SCAN+rVV10": 1.86, "CCSD(T) on a cluster": 2.1, "HSE06-D3(BJ)": 1.94, "rev-vdW-DF2": 1.81, "RPBE": 2.14, "ωB97M-V on a cluster": 2.0}, "agreement": "The slab's 3 methods with dispersion span 0.13 eV, or 7% of r²SCAN+rVV10's value.", "zero_point_term_to_add_eV": {"r²SCAN+rVV10": -0.08}}, {"quantity": "adsorption energy", "definition": "The energy of the adsorbed complex less that of the reactants apart. It's negative where the gas binds, before it reacts. Only places near the reacting sites were searched.", "eV": {"r²SCAN+rVV10": -0.67, "CCSD(T) on a cluster": -0.83, "HSE06-D3(BJ)": -0.85, "rev-vdW-DF2": -0.69, "RPBE": 0.44, "ωB97M-V on a cluster": -0.83}, "agreement": "The slab's 3 methods with dispersion agree on the sign, and span 0.18 eV, or 27% of r²SCAN+rVV10's value. RPBE, without dispersion, has the opposite sign to r²SCAN+rVV10.", "zero_point_term_to_add_eV": {"r²SCAN+rVV10": 0.05}}, {"quantity": "reaction energy", "definition": "The energy of the products apart less that of the reactants apart. It's negative where the step releases energy. The surface after was relaxed from this path's end, and may not be in its lowest form.", "eV": {"r²SCAN+rVV10": -1.08, "CCSD(T) on a cluster": -1.34, "HSE06-D3(BJ)": -1.12, "rev-vdW-DF2": -1.07, "RPBE": -0.51, "ωB97M-V on a cluster": -1.33}, "agreement": "The slab's 3 methods with dispersion agree on the sign, and span 0.05 eV, or 5% of r²SCAN+rVV10's value. RPBE, without dispersion, has the same sign as r²SCAN+rVV10.", "zero_point_term_to_add_eV": {"r²SCAN+rVV10": -0.05}}, {"quantity": "reaction energy before anything leaves", "definition": "The energy of the path's end less that of the reactants apart.", "eV": {"r²SCAN+rVV10": -1.25, "CCSD(T) on a cluster": -1.51, "HSE06-D3(BJ)": -1.31, "rev-vdW-DF2": -1.21, "RPBE": -0.35, "ωB97M-V on a cluster": -1.51}, "agreement": "The slab's 3 methods with dispersion agree on the sign, and span 0.10 eV, or 8% of r²SCAN+rVV10's value. RPBE, without dispersion, has the same sign as r²SCAN+rVV10.", "zero_point_term_to_add_eV": {"r²SCAN+rVV10": -0.01}}, {"quantity": "desorption energy of what leaves", "definition": "The energy of the products apart less that of the path's end. It includes the surface's relaxation afterwards, and no barrier to it was searched for.", "eV": {"r²SCAN+rVV10": 0.17, "CCSD(T) on a cluster": 0.16, "HSE06-D3(BJ)": 0.2, "rev-vdW-DF2": 0.14, "RPBE": -0.16, "ωB97M-V on a cluster": 0.18}, "agreement": "The slab's 3 methods with dispersion agree on the sign, and span 0.06 eV, or 35% of r²SCAN+rVV10's value. RPBE, without dispersion, has the opposite sign to r²SCAN+rVV10.", "zero_point_term_to_add_eV": {"r²SCAN+rVV10": -0.04}}], "rate_constants": {"about": "log₁₀ of rates in s⁻¹ over one saddle at one site, by harmonic transition-state theory. Each takes its method's energies, and r²SCAN+rVV10's quantum vibrations of the atoms that the zero-point terms cover, with those under 50 cm⁻¹ raised to that. The spread is that of the methods with dispersion. It isn't the whole error, since tunnelling, other paths, anharmonic motion and the other atoms' entropy are left out. None is given where a barrier is too low for the theory, or from a molecule that the method binds by under 3kT. They haven't been checked against measurements, and aren't rates of growth or etching.", "tables": [{"of": "From the gas over the saddle. It's for a free site and an ideal gas at 1 Torr, and holds while adsorbed molecules mostly desorb again. None is given where they would mostly fill the site.", "rates": [{"celsius": 100, "log10_per_second": {"r²SCAN+rVV10": -16.2, "CCSD(T) on a cluster": -17.3, "HSE06-D3(BJ)": -14.7, "rev-vdW-DF2": -15.2, "RPBE": -28.9, "ωB97M-V on a cluster": -15.9}, "spread_in_decades": 2.6}, {"celsius": 200, "log10_per_second": {"r²SCAN+rVV10": -12.8, "CCSD(T) on a cluster": -13.7, "HSE06-D3(BJ)": -11.7, "rev-vdW-DF2": -12.0, "RPBE": -22.9, "ωB97M-V on a cluster": -12.6}, "spread_in_decades": 2.0}, {"celsius": 300, "log10_per_second": {"r²SCAN+rVV10": -10.6, "CCSD(T) on a cluster": -11.3, "HSE06-D3(BJ)": -9.6, "rev-vdW-DF2": -9.9, "RPBE": -18.9, "ωB97M-V on a cluster": -10.4}, "spread_in_decades": 1.7}, {"celsius": 400, "log10_per_second": {"r²SCAN+rVV10": -9.0, "CCSD(T) on a cluster": -9.6, "HSE06-D3(BJ)": -8.2, "rev-vdW-DF2": -8.5, "RPBE": -16.1, "ωB97M-V on a cluster": -8.8}, "spread_in_decades": 1.4}]}, {"of": "From the adsorbed complex over the saddle. The molecule can desorb instead, so this doesn't rank gases by how readily they react.", "rates": [{"celsius": 100, "log10_per_second": {"r²SCAN+rVV10": -12.0, "CCSD(T) on a cluster": -15.2, "HSE06-D3(BJ)": -13.0, "rev-vdW-DF2": -11.2, "RPBE": null, "ωB97M-V on a cluster": -13.8}, "spread_in_decades": 4.0}, {"celsius": 200, "log10_per_second": {"r²SCAN+rVV10": -6.9, "CCSD(T) on a cluster": -9.4, "HSE06-D3(BJ)": -7.7, "rev-vdW-DF2": -6.3, "RPBE": null, "ωB97M-V on a cluster": -8.4}, "spread_in_decades": 3.1}, {"celsius": 300, "log10_per_second": {"r²SCAN+rVV10": -3.6, "CCSD(T) on a cluster": -5.7, "HSE06-D3(BJ)": -4.3, "rev-vdW-DF2": -3.1, "RPBE": null, "ωB97M-V on a cluster": -4.8}, "spread_in_decades": 2.6}, {"celsius": 400, "log10_per_second": {"r²SCAN+rVV10": -1.3, "CCSD(T) on a cluster": -3.1, "HSE06-D3(BJ)": -1.9, "rev-vdW-DF2": -0.9, "RPBE": null, "ωB97M-V on a cluster": -2.3}, "spread_in_decades": 2.2}]}, {"of": "Backwards from the path's end over the saddle. The molecule can desorb instead, so this doesn't rank gases by how readily they react.", "rates": [{"celsius": 100, "log10_per_second": {"r²SCAN+rVV10": -21.6, "CCSD(T) on a cluster": -26.1, "HSE06-D3(BJ)": -21.0, "rev-vdW-DF2": -20.1, "RPBE": null, "ωB97M-V on a cluster": -24.8}, "spread_in_decades": 6.0}, {"celsius": 200, "log10_per_second": {"r²SCAN+rVV10": -14.8, "CCSD(T) on a cluster": -18.3, "HSE06-D3(BJ)": -14.3, "rev-vdW-DF2": null, "RPBE": null, "ωB97M-V on a cluster": -17.2}}, {"celsius": 300, "log10_per_second": {"r²SCAN+rVV10": null, "CCSD(T) on a cluster": null, "HSE06-D3(BJ)": -9.9, "rev-vdW-DF2": null, "RPBE": null, "ωB97M-V on a cluster": null}}]}]}, "notes": ["A separate search over sites and conformers found no product of this equation alone that lies more than 0.05 eV below this path's.", "HSE06-D3(BJ)'s exact exchange is on VASP's coarser grid (PRECFOCK = Fast). "], "states": {"about": "All of these are r²SCAN+rVV10's, unless a key names another method. An atom's number is its place in the cell, and a bonded neighbour is any atom within about 1.3 times the sum of the covalent radii, which at a saddle can be a mere contact. Energies count from the surface before the step, with any arriving gas far away. An imaginary wavenumber is from DFT's curvature along a direction that the optimiser's model gave, so its size is roughly a lower limit. Stiff vibrations are the harmonic ones above 1300 cm⁻¹, of the atoms around the reacting bonds alone. A slab's gap and edges are those of the whole thin slab at its k-points, surface states and underside included, so they aren't the material's own. Where a molecule has no bound empty level, its LUMO is a state of its box. The dipole is the whole cell's, and is positive where its positive end is on top. Bader's charges are left out where their basins were doubtful, and on a slab with covalent bonds between like atoms, where their signs can mislead. Hirshfeld's are on another scale, and are usually several times smaller. ", "in_order": [{"state": "the surface before the step", "is": "a minimum", "lengths_Å": {"O92–H93": 0.96}, "stiff_vibrations_per_cm": [3861], "bonded_neighbours_Å": {"O92": "H93 0.96, Si71 1.62", "H93": "O92 0.96"}, "hirshfeld_charges_e": {"O92": -0.3, "H93": 0.19}, "gap_eV": {"r²SCAN+rVV10": 6.2, "HSE06-D3(BJ)": 7.32}, "band_edges_from_the_vacuum_eV": {"r²SCAN+rVV10": {"highest_filled": -8.14, "lowest_empty": -1.94}, "HSE06-D3(BJ)": {"highest_filled": -9.09, "lowest_empty": -1.78}}, "dipole_e_Å": -0.5}, {"state": "the arriving gas", "is": "a molecule of Si₃H₈", "lengths_Å": {"Si102–Si109": 2.33}, "stiff_vibrations_per_cm": [2191, 2200, 2205, 2210, 2218, 2220, 2220, 2224], "bonded_neighbours_Å": {"Si102": "H103 1.49, H104 1.49, Si105 2.33, Si109 2.33", "Si109": "H110 1.48, H111 1.48, H112 1.48, Si102 2.33"}, "hirshfeld_charges_e": {"Si102": 0.14, "Si109": 0.21}, "homo_lumo_gap_eV": {"r²SCAN+rVV10": 6.36, "HSE06-D3(BJ)": 6.9}}, {"state": "the adsorbed complex", "is": "a minimum off the path, the lowest that was found with the gas whole, which may lie at another site", "energy_eV": -0.67, "lengths_Å": {"Si102–Si109": 2.34, "H104–H101": 1.85, "Si109–O94": 3.1}, "bonded_neighbours_Å": {"O94": "H95 0.97, Si72 1.60", "H101": "O100 0.96", "Si102": "H103 1.49, H104 1.49, Si105 2.34, Si109 2.34", "H104": "Si102 1.49", "Si109": "H112 1.48, H110 1.48, H111 1.48, Si102 2.34"}, "hirshfeld_charges_e": {"O94": -0.28, "H101": 0.16, "Si102": 0.14, "H104": -0.08, "Si109": 0.21}, "gap_eV": {"r²SCAN+rVV10": 5.37, "HSE06-D3(BJ)": 6.02}, "dipole_e_Å": -0.62}, {"state": "the path's start", "is": "a minimum", "energy_eV": -0.55, "lengths_Å": {"H93–Si109": 3.26, "Si102–O92": 3.45, "O92–H93": 0.96, "Si102–Si109": 2.33}}, {"state": "the saddle", "is": "a saddle", "energy_eV": 1.19, "lengths_Å": {"H93–Si109": 2.13, "Si102–O92": 1.85, "O92–H93": 1.05, "Si102–Si109": 2.77}, "angles_deg": {"O92–H93–Si109": 140, "Si102–Si109–H93": 50, "H93–O92–Si102": 92, "Si109–Si102–O92": 78}, "imaginary_wavenumber_per_cm": 362, "bonded_neighbours_Å": {"O92": "H93 1.05, Si71 1.68, Si102 1.85", "H93": "O92 1.05", "Si102": "H103 1.48, H104 1.51, O92 1.85, Si105 2.34, Si109 2.77", "Si109": "H112 1.49, H110 1.50, H111 1.51, Si102 2.77"}, "hirshfeld_charges_e": {"O92": -0.19, "H93": 0.1, "Si102": 0.23, "Si109": 0.12}, "gap_eV": {"r²SCAN+rVV10": 3.71, "HSE06-D3(BJ)": 4.26}, "dipole_e_Å": -0.86}, {"state": "the path's end", "is": "a minimum", "energy_eV": -1.25, "lengths_Å": {"H93–Si109": 1.49, "Si102–O92": 1.64, "O92–H93": 2.87, "Si102–Si109": 4.2}, "bonded_neighbours_Å": {"O92": "Si71 1.60, Si102 1.64", "H93": "Si109 1.49", "Si102": "H103 1.48, H104 1.49, O92 1.64, Si105 2.35", "Si109": "H110 1.48, H112 1.48, H111 1.48, H93 1.49"}, "hirshfeld_charges_e": {"O92": -0.3, "H93": -0.07, "Si102": 0.33, "Si109": 0.29}, "gap_eV": {"r²SCAN+rVV10": 5.62, "HSE06-D3(BJ)": 6.37}, "dipole_e_Å": -0.53}, {"state": "the surface after the step", "is": "a minimum", "lengths_Å": {"Si102–O92": 1.64}, "stiff_vibrations_per_cm": [2161, 2205, 2225, 2237, 2246], "bonded_neighbours_Å": {"O92": "Si71 1.60, Si102 1.64", "Si102": "H103 1.48, H104 1.49, O92 1.64, Si105 2.35"}, "hirshfeld_charges_e": {"O92": -0.3, "Si102": 0.33}, "gap_eV": {"r²SCAN+rVV10": 5.62, "HSE06-D3(BJ)": 6.36}, "band_edges_from_the_vacuum_eV": {"r²SCAN+rVV10": {"highest_filled": -7.65, "lowest_empty": -2.03}, "HSE06-D3(BJ)": {"highest_filled": -8.18, "lowest_empty": -1.82}}, "dipole_e_Å": -0.58}, {"state": "the leaving gas", "is": "a molecule of SiH₄", "lengths_Å": {"H93–Si109": 1.48}, "stiff_vibrations_per_cm": [2232, 2242, 2243, 2244], "bonded_neighbours_Å": {"H93": "Si109 1.48", "Si109": "H111 1.48, H93 1.48, H110 1.48, H112 1.48"}, "hirshfeld_charges_e": {"H93": -0.07, "Si109": 0.29}, "homo_lumo_gap_eV": {"r²SCAN+rVV10": 8.76, "HSE06-D3(BJ)": 9.01}}]}, "structures": {"about": "Positions in Å of the reacting groups and the atoms that hold them, with the vacuum along +z. The slab is periodic in its plane, so two bonded atoms may be printed a cell apart. The minima and saddles are r²SCAN+rVV10's.", "the path's start": "Si71 10.30 0.63 14.47; O92 11.18 0.72 15.82; H93 10.96 1.40 16.47; Si102 14.09 2.58 15.68; H103 14.41 1.13 15.68; H104 12.95 2.82 14.76; Si105 15.91 3.90 15.07; H106 17.00 3.72 16.06; H107 16.40 3.56 13.71; H108 15.49 5.33 15.09; Si109 13.33 3.22 17.79; H110 12.03 2.58 18.14; H111 13.07 4.69 17.78; H112 14.29 2.96 18.88", "the saddle": "Si71 10.25 0.69 14.43; O92 11.12 0.91 15.85; H93 10.92 1.65 16.57; Si102 12.90 0.84 16.33; H103 13.11 -0.04 17.50; H104 13.06 -0.10 15.16; Si105 14.54 2.45 15.90; H106 15.07 2.98 17.18; H107 15.65 1.92 15.06; H108 13.88 3.56 15.16; Si109 11.94 2.78 18.06; H110 10.59 3.21 18.55; H111 12.57 4.08 17.66; H112 12.70 2.38 19.28", "the path's end": "Si71 10.28 0.69 14.48; O92 11.14 0.87 15.82; H93 11.21 3.10 17.63; Si102 12.62 0.66 16.51; H103 12.43 0.50 17.97; H104 13.23 -0.58 15.96; Si105 13.99 2.52 16.03; H106 14.51 3.15 17.26; H107 15.11 2.20 15.11; H108 13.13 3.53 15.33; Si109 11.40 3.94 18.84; H110 10.13 4.64 19.14; H111 12.47 4.92 18.57; H112 11.79 3.07 19.97"}, "run_times": ["search for the step's paths with the learned potential PET-MAD and D3(BJ) (112 atoms): 7,532 s on 16 vCPUs (AMD EPYC).", "first guesses at the step's saddles with the learned potential PET-MAD and D3(BJ) (112 atoms): 451 s on 16 vCPUs (AMD EPYC).", "searches for saddles and their ends with a learned potential, and not DFT, 3 runs (112 atoms): 49 to 555 s each on one shared H100.", "relaxations with a learned potential, and not DFT, 2 runs (107 to 112 atoms): 30 to 40 s each on one shared H100.", "checks of the proposed structures with the learned potential PET-MAD and D3(BJ), 2 runs (112 atoms): 71 to 265 s each on 8 vCPUs (AMD EPYC).", "search for the lowest product with the learned potential PET-MAD and D3(BJ) (112 atoms): 806 s on 16 vCPUs (AMD EPYC).", "single points of a molecule or a capped cluster in HSE06-D3(BJ), ωB97M-V, r²SCAN+rVV10, in a triple-zeta basis, in PySCF, 7 runs (5 to 17 atoms): 13 to 81 s each on 8 vCPUs (AMD EPYC, Intel Xeon).", "CCSD(T) of a molecule or a capped cluster in a triple-zeta basis, with MP2 in a quadruple-zeta one, in PySCF, 7 runs (5 to 17 atoms): 8 to 122 s each on 8 vCPUs (AMD EPYC, Intel Xeon)."]}